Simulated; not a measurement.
{"formula": "Na6FeF8", "space_group": "Immm", "property": "relaxed structure and formation energy", "method": {"name": "r²SCAN+U (U = 2.5 eV on Fe)", "program": "dft", "known_error": "On oxides and halides with a U in our tests, it missed measured formation enthalpies by 0.03 eV per atom and volumes by 1% on average. Its competing phases and elements may have used any of our builds. Put on one zero, their energies agreed within 0.13 meV per atom in nine of ten, but about one magnetic run in fifty ended in another state."}, "notes": ["A learned potential took the relaxation's first steps, and DFT finished it. No distortion of lower symmetry was looked for, except any that an order of spins or orbitals brings, so the crystal may be unstable against one.", "The hull is built from a list of measured and predicted phases of these elements, in the same method. Most of those were relaxed by a learned potential and then loosely by DFT, which in a few left the potential's cell as it was.", "The energies of the metals with a U, and of O₂, F₂ and Cl₂, each have a shift that is fitted to measured formation enthalpies.", "In our tests on fluorides of Cr and Co, the method favoured the metal's higher valence by about 0.2 eV per metal atom, which bears on the energy above the hull.", "A label such as Na1 counts that element's sites, in the structure's order.", "The formation energy is relative to bcc Na, Fe's fitted energy and F₂'s fitted energy.", "Our list of phases has no other structure of this formula, so none was compared.", "In our tests on five chlorides and bromides, the gap in r²SCAN with a U was up to 1.5 eV too narrow. We have tested no fluoride, whose gap may be several eV too narrow.", "r²SCAN+U can choose the wrong magnetic order, or give one to a crystal that really has none.", "With a U, an order of the d orbitals can distort a crystal far more than it really does."], "caution": "Some of these results are doubtful; see the notes after them.", "values": {"formation_energy_eV_per_atom": -2.876, "energy_above_hull_meV_per_atom": 11, "band_gap_eV": 3.03, "gap_is_direct": false, "least_direct_gap_eV": 3.22, "density_g_per_cm3": 2.95, "volume_Å3_per_atom": 12.96, "magnetic_order": "ferromagnetic", "kind_of_order_is_decided_in_this_method": false, "net_moment_μB_per_formula_unit": 4.0, "dimensions_of_bonding": 3, "is_polar": false, "nearest_neighbours_Å": {"Fe–F": 2.06, "Na–F": 2.3}, "neighbours": {"Na1, Na2 and Na3": "6 F at 2.30 to 2.32 Å [NaF₆ octahedron, angles 77 to 103°]", "Fe": "6 F (4 at 2.06 and 2 at 2.10 Å) [FeF₆ octahedron]", "F1": "6 Na (5 at 2.30 and 1 at 2.31 Å)", "F2 and F3": "1 Fe at 2.06 to 2.10 Å and 4 Na at 2.30 to 2.32 Å"}, "shortest_distances_of_other_pairs_Å": {"Na–Na": 3.23, "Na–Fe": 3.23}, "lowest_mixture_of_other_formulas": [{"formula": "NaF", "space_group": "Fm-3m", "share_of_atoms": 0.533, "formation_energy_eV_per_atom": -2.962, "structure_is_from": "the Materials Project"}, {"formula": "Na2FeF4", "space_group": "Pbam", "share_of_atoms": 0.467, "formation_energy_eV_per_atom": -2.801, "structure_is_by_analogy": true}], "energy_above_that_mixture_meV_per_atom": 11}, "structure": {"cell": {"a": 6.467, "b": 6.53, "c": 9.21}, "sites": [["Na", "2a", 0, 0, 0], ["Na", "2c", 0.5, 0.5, 0], ["Na", "8k", 0.25, 0.25, 0.25], ["Fe", "2b", 0, 0.5, 0.5], ["F", "4i", 0, 0, 0.2493], ["F", "4j", 0.5, 0, 0.2282], ["F", "8n", 0.2778, 0.2259, 0]], "relaxed_in": "r²SCAN+U (U = 2.5 eV on Fe)", "before_relaxation": {"source": "a calculated one, made by putting other elements into a structure from the Materials Project or the Crystallography Open Database and relaxing it with the learned potential PET-OMat", "space_group": "Fm-3m", "cell": {"a": 9.394}, "sites": [["Na", "24d", 0, 0.25, 0.25], ["Fe", "4a", 0, 0, 0], ["F", "8c", 0.25, 0.25, 0.25], ["F", "24e", 0.2233, 0, 0]]}}, "notes_on_the_results": {"notes": ["Another state ties with parallel spins, which are shown by convention.", "The lowest orders that were compared lie within 1 meV per magnetic atom of each other, so in this method the crystal would order only below about 10 K, if at all, unless other pairs of spins couple more strongly.", "The crystal's structure is within 0.1 Å of space group Fm-3m.", "The crystal's relaxation began in space group Fm-3m with 15 atoms in the primitive cell, and didn't keep that symmetry.", "Through its 6 F, each Na shares edges with 8 Na and 2 Fe, and corners with 6 Na (Na–F–Na 168 to 180°). Through its 6 F, Fe shares edges with 12 Na.", "The magnetic order is undecided, since the lowest states are too close to rank with confidence.", "The gap depends on the order: in r²SCAN+U and on the same k-points, another state, with opposed spins and no net moment, has a gap that is 0.09 eV wider.", "Occupations of the d shells' natural orbitals, out of 1 for each spin, with U = 2.5 eV on Fe: Fe, majority 1.00 × 5 and minority 1.00, 0.09, 0.08, 0.03 × 2.", "The electrons with a U may settle in several states, and this is the lowest that a search found in this cell. The orbitals with a U have less symmetry than the starting structure, and the atoms were free to follow.", "The band gap runs from the top of the valence bands at the zone-boundary point k = (0, 0, 1) in the minority spin to the bottom of the conduction bands at Γ in the other. The least direct gap within one spin lies at Γ. Here k is in the reciprocal axes of the conventional cell."]}, "run_times": {"relaxation_and_ground_state": ["The learned potential PET-OMat, first guess at the structure, which DFT may not use (15 atoms): 9 s on 4 vCPUs (AMD EPYC).", "r²SCAN+U single point, 2 runs (15 atoms, 4×4×4 k-mesh, spin-polarised): 26 to 27 s each on 4 vCPUs (Intel Xeon).", "r²SCAN+U search for the lowest filling of the orbitals, 3 runs (15 atoms, 16 k-points, spin-polarised, light settings): 16 to 87 s each on 4 vCPUs (Intel Xeon), summing to 3.0 min.", "r²SCAN+U single point, 12 runs: from 7 s (15 atoms, 48 k-points, light settings) to 25 s (30 atoms, 24 k-points, spin-polarised, light settings) on 4 vCPUs (Intel Xeon), summing to 3.1 min.", "r²SCAN+U single point, 3 runs (30 atoms, spin-polarised, light settings): from 8 s (24 k-points) to 13 s (32 k-points) on 16 vCPUs (Intel Xeon), summing to 31 s.", "r²SCAN+U relaxation (15 atoms, 4×4×4 k-mesh, spin-polarised, 5 steps): 45 s on 4 vCPUs (Intel Xeon).", "r²SCAN+U relaxation, 4 runs (spin-polarised): from 9 s (15 atoms, 48 k-points, 5 steps) to 28 s (30 atoms, 96 k-points, 2 steps) on 16 vCPUs (Intel Xeon), summing to 56 s.", "r²SCAN+U single point with band energies, 2 runs (15 atoms, 192 k-points, spin-polarised): 12 s (bands at 76 k-points) and 13 s (bands at 8 k-points) on 16 vCPUs (Intel Xeon).", "Together these used 61 vCPU-minutes."]}}